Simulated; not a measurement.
{"formula": "RbKTe2", "space_group": "P-62m", "property": "Bader charges", "method": {"name": "r²SCAN+rVV10, with Bader's analysis of the density", "program": "our DFT code", "known_error": "In our tests on over 100 crystals, our DFT code's and VASP's mean charges of an element differed by 0.01 e in the median, and by about 0.3 e at most, in perchlorates, where our DFT code's match a calculation with all the electrons."}, "notes": ["A Bader charge is not an oxidation state: in a salt it's usually smaller, and in an alloy it also counts how the atoms share the space.", "Our own script averages the atoms' charges, and gives any maximum of the density on a bond between two like atoms of a non-metal or metalloid to those atoms.", "The values leave out spin–orbit coupling.", "The remaining notes are on the crystal's structure and ground state.", "Without spin–orbit coupling, a narrow gap in r²SCAN+rVV10 of a compound of Sb, Te, Hg or Tl can be too wide as well as too narrow.", "With spin–orbit coupling a gap in r²SCAN+rVV10 is usually too narrow, so it needn't be nearer the real one than the gap without."], "values": {"mean_charges_e": {"Rb": 0.78, "K": 0.8, "Te": -0.79}, "mean_basin_volumes_Å3": {"Rb": 31.2, "K": 24.6, "Te": 56.4}}, "structure": {"cell": {"a": 9.664, "c": 6.582}, "sites": [["Rb", "3f", 0.3484, 0, 0], ["K", "3g", 0.6805, 0, 0.5], ["Te", "2e", 0, 0, 0.2136], ["Te", "4h", "1/3", "2/3", 0.2877]], "relaxed_in": "r²SCAN+rVV10", "starting_structure": "a calculated one, made by putting other elements into a structure from the Materials Project or the Crystallography Open Database and relaxing it with the learned potential PET-OMat"}, "ground_state": {"method": "r²SCAN+rVV10", "program": "our DFT code", "energy_above_hull_meV_per_atom": 28, "magnetic_order": "none"}, "notes_on_the_results": {"notes": ["The basins leave out 5% of the cell, where the density is under 0.001 electrons per bohr³."]}, "run_times": {"this_property": ["Our DFT code, r²SCAN+rVV10 single point with Bader charges (12 atoms, 96 k-points): 43 s on 4 vCPUs (Intel Xeon)."]}}